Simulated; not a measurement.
{"formula": "Te", "space_group": "Pnnm", "property": "orbital make-up of the electronic states", "method": {"name": "r²SCAN+rVV10, with Löwdin's projections of the states", "program": "our DFT code", "known_error": "In our tests on 61 crystals, our DFT code and VASP agreed within 0.05 eV on a centre and 1 point on a share nine times in ten, but another choice of orbitals often changes a share by 10 to 60% of itself, and typically moves a centre by 0.1 eV, or by 0.3 for an early metal's d and 0.7 for a metal's p."}, "notes": ["Our DFT code projects the states on free atoms' orbitals, made orthogonal by Löwdin's method, and our own script averages over energy, so counts and shares are approximate.", "A shell's centre is the mean energy of the middle 80% of its filled states, over all its element's atoms, and its marks are the means around their 10% and 90% points. Its count includes its share of the bonds, so a formally empty shell has one too.", "Energies are from the Fermi level, and states are counted down to −17 eV. A shell may have gaps between its marks, so its centre is a mean and needn't be a level. Weight in a distant band can pull a mark far out, and the centre too.", "Densities of states are of both spins, and are converged to about 5%, except beside narrow peaks and in dips. Those at the Fermi level are averaged over about 0.1 eV, so beside a steep edge they take in its tail.", "The rest of the states lies in shells that aren't named, such as most elements' outer s, or in no orbital, as between the atoms.", "These states are calculated without spin–orbit coupling, which would split Te 5p."], "caution": "The crystal's structure or ground state is in some doubt; see the notes after the results.", "values": {"filled_shells": {"Te 5s": {"electrons_per_atom": 1.9, "centre_eV": -11.38, "lower_mark_eV": -13.5, "upper_mark_eV": -6.8}, "Te 5p": {"electrons_per_atom": 4.0, "centre_eV": -3.07, "lower_mark_eV": -6.6, "upper_mark_eV": -0.7}}, "states_at_the_fermi_level_per_eV_per_atom": 0.48, "mean_states_per_eV_per_atom_in_ranges_from_the_fermi_level": {"−1.5 to 0 eV": 0.6, "−0.3 to 0 eV": 0.48, "0 to 0.3 eV": 0.49, "0 to 1.5 eV": 0.48}, "shares_at_the_fermi_level_percent": {"Te 5p": 94, "Te 5s": 3, "the rest": 3}, "states_at_the_fermi_level_per_eV_per_atom_of_its_element": {"Te 5s": 0.015, "Te 5p": 0.45}}, "structure": {"cell": {"a": 5.277, "b": 8.11, "c": 3.095}, "sites": [["Te", "4g", 0.1991, 0.1094, 0]], "relaxed_in": "r²SCAN+rVV10", "starting_structure": "a calculated one from the Materials Project"}, "ground_state": {"method": "r²SCAN+rVV10", "program": "our DFT code", "energy_above_hull_meV_per_atom": 107, "magnetic_order": "none"}, "notes_on_the_results": {"notes": ["Within 1.5 eV of the Fermi level the density of states, per eV and atom and averaged over about 0.1 eV, is highest (0.71) at the lower end of that range. Within 1.5 eV of the Fermi level it is lowest (0.35) at +1.15 eV.", "The remaining notes are on the crystal's structure and ground state.", "The crystal's relaxation began in space group P2_12_12 with 4 atoms in the primitive cell, and ended within 0.03 Å of the higher symmetry of space group Pnnm.", "The crystal lies 107 meV per atom above another structure of this formula, a measured one (COD 9008580) in space group P3_221."]}, "run_times": {"this_property": ["Our DFT code, r²SCAN+rVV10 single point with density of states (4 atoms, 385 k-points, 2,184-point k-mesh for the density of states): 26 s on 16 vCPUs (Intel Xeon)."]}}